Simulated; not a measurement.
{"formula": "HgAl2S4", "space_group": "Fd-3m", "property": "electric field gradients and quadrupole couplings", "method": {"name": "r²SCAN", "program": "dft", "known_error": "In our tests on 74 crystals, 83 quadrupole couplings of various elements lay typically 10% from the measured ones, and within 25% four times in five, though small ones can be far off."}, "notes": ["The gradients are for atoms at rest. Vzz is the tensor's principal value of largest size. A coupling is the size of eQVzz/h, for the isotope's tabulated quadrupole moment Q (Stone, IAEA, INDC(NDS)-0833, 2021).", "Spin–orbit coupling is left out, which can move the gradients at and beside Hg. In our tests it moved some heavy elements' by next to nothing, and Bi's in Bi₂Se₃ by over half.", "The remaining notes are on the crystal's structure and ground state.", "A real form can lie above another if it is made at high pressure or temperature. DFT can also misrank two forms, as r²SCAN puts rutile above anatase, and hcp Co above bcc.", "The gap in r²SCAN is typically 20 to 30% too narrow, by our tests."], "caution": "The crystal's structure or ground state is in some doubt; see the notes after the results.", "values": {"sites": {"Hg": {"Vzz_1e21_V_per_m2": 0.0}, "Al": {"Vzz_1e21_V_per_m2": -0.53, "asymmetry": 0.0, "Vzz_axis": "along ⟨111⟩", "isotope": "27Al", "quadrupole_coupling_size_MHz": 1.88, "highest_NQR_line_MHz": 0.565}, "S": {"Vzz_1e21_V_per_m2": 3.47, "asymmetry": 0.0, "isotope": "33S", "quadrupole_coupling_size_MHz": 5.83, "highest_NQR_line_MHz": 2.91}}}, "structure": {"origin_choice": 2, "cell": {"a": 10.318}, "sites": [["Hg", "8a", 0.125, 0.125, 0.125], ["Al", "16d", 0.5, 0.5, 0.5], ["S", "32e", 0.265, 0.265, 0.265]], "relaxed_in": "r²SCAN", "starting_structure": "a calculated one from the Materials Project"}, "ground_state": {"method": "r²SCAN", "program": "dft", "energy_above_hull_meV_per_atom": 19, "magnetic_order": "none"}, "notes_on_the_results": {"notes": ["Among the atoms of Al, Vzz lies along 4 different directions.", "By Löwdin's projections, Al's p orbital along the axis of Vzz holds 0.57 electrons, and the two across it 0.56 each on average. These counts move charge from anions to cations, so they compare only between sites with like neighbours, and to about 0.03 electron. In our tests an imbalance of under 0.2 electron followed the gradient poorly.", "The remaining notes are on the crystal's structure and ground state.", "The crystal lies 19 meV per atom above another structure of this formula, a measured one (COD 1537365) in space group I-4."]}, "run_times": {"this_property": ["r²SCAN single point with electric field gradients (14 atoms, 5×5×5 k-mesh): 6 s on 4 vCPUs (AMD EPYC).", "r²SCAN single point (14 atoms, 5×5×5 k-mesh): 8 s on 4 vCPUs (AMD EPYC).", "Together these used 56 vCPU-seconds."]}}